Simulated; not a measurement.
{"formula": "RbInCr2O8", "space_group": "C2/m", "property": "Bader charges", "method": {"name": "r²SCAN, with Bader's analysis of the density", "program": "our DFT code", "known_error": "In our tests on over 100 crystals, our DFT code's and VASP's mean charges of an element differed by 0.01 e in the median, and by about 0.3 e at most, in perchlorates, where our DFT code's match a calculation with all the electrons."}, "notes": ["Sites are numbered by element in the order of the structure's list, and are given only where an element's atoms differ by 0.05 e or more.", "A Bader charge is not an oxidation state: in a salt it's usually smaller, and in an alloy it also counts how the atoms share the space.", "Our own script averages the atoms' charges, and gives any maximum of the density on a bond between two like atoms of a non-metal or metalloid to those atoms.", "The remaining notes are on the crystal's structure and ground state.", "In a chromate or an alkali metal's vanadate, the gap in r²SCAN can be too wide, as four were by 15 to 23% in our tests."], "values": {"mean_charges_e": {"Rb": 0.92, "In": 2.1, "Cr": 2.21, "O": -0.93}, "charges_of_unlike_sites_e": {"O1": -0.93, "O2": -0.81, "O3": -0.99}, "mean_basin_volumes_Å3": {"Rb": 26.9, "In": 11.4, "Cr": 7.3, "O": 17.5}}, "structure": {"cell": {"a": 8.822, "b": 5.66, "c": 8.187, "beta": 95.96}, "sites": [["Rb", "2a", 0, 0, 0], ["In", "2c", 0, 0, 0.5], ["Cr", "4i", 0.3807, 0, 0.704], ["O", "4i", 0.2421, 0, 0.5547], ["O", "4i", 0.3181, 0, 0.8801], ["O", "8j", 0.0138, 0.2588, 0.3116]], "relaxed_in": "r²SCAN", "starting_structure": "a calculated one from the Alexandria database"}, "ground_state": {"method": "r²SCAN", "program": "our DFT code", "energy_above_hull_meV_per_atom": 0, "magnetic_order": "none"}, "notes_on_the_results": {"notes": ["The basins leave out 5% of the cell, where the density is under 0.001 electrons per bohr³."]}, "run_times": {"this_property": ["Our DFT code, r²SCAN single point with Bader charges (12 atoms, 196 k-points): 35 s on 4 vCPUs (Intel Xeon)."]}}